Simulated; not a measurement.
{"formula": "Hg2ZnSe3", "space_group": "Cc", "property": "Seebeck coefficient against doping and temperature", "of": {"carriers": "electrons"}, "method": {"name": "Boltzmann equation at a constant relaxation time, on HSE06's bands with spin–orbit coupling, as our own script fitted them to its levels and r²SCAN's", "program": "The DFT code and BoltzTraP2 26.3.1", "known_error": "In our tests on five undoped semimetals at 300 K, it had the wrong sign in two, and missed the measured coefficients by 8 to 79 μV/K, while it gave another, Fe₂VAl, a false gap of about 1 eV. In later tests with the DFT code on ScAs and WSi₂, whose bands overlap by over 1 eV, it had the right signs, and missed their small coefficients by up to 7 μV/K. In our tests on 16 doped crystals with gaps under 1 eV in r²SCAN, it missed 66 measured coefficients by 20 μV/K in the median, and nine in ten by under 70."}, "notes": ["BoltzTraP2 interpolated the bands from 297 k-points that symmetry leaves distinct, and misses further points near the edges by about 2 meV.", "The undoped values hang on the gap, and the coefficient above all on the assumption that electrons and holes have the same relaxation time. At 300 and 600 K they hold only for a perfect crystal, since a real one's defects can outnumber so few carriers. At 300 K the coefficient can be tens of μV/K off, since the sums count no state over 18 kT from the Fermi level.", "Each mass is that of one parabolic band with as many electrons and the same conductivity or Seebeck coefficient. Those are of the electrons alone, and count the undoped crystal's own among them.", "The values without an axis are for grains of all orientations side by side. In so low a symmetry the axes are the conductivity's principal ones, which are found anew at each doping and temperature.", "While one sign of carrier conducts, the coefficient depends on how the relaxation time changes with energy, and not on its length. The second set of values has scattering in proportion to the density of states, which in doped crystals missed measurements by more, nearly always falling short, and sometimes had the wrong sign.", "The highest power factor is sought among the dopings of 10¹⁷ to 10²¹ per cm³ that give the coefficient the carriers' own sign, and leave the Fermi level within 0.5 eV of the gap.", "Doping only moves the Fermi level in the static crystal's bands, which is crude at 10²¹ per cm³. Phonon drag and polarons are left out, and whether the crystal can be so doped or so heated isn't calculated."], "caution": "Some of these results are doubtful; see the notes after them.", "structure": {"cell": {"a": 7.29, "b": 12.711, "c": 7.276, "beta": 109.05}, "sites": [["Hg", "4a", 0, 0.0847, 0], ["Hg", "4a", 0.0058, 0.2569, 0.5009], ["Zn", "4a", 0.0007, 0.4203, -0.0008], ["Se", "4a", 0.1147, 0.4287, 0.3566], ["Se", "4a", 0.1213, 0.2623, 0.8863], ["Se", "4a", 0.1468, 0.0852, 0.3861]], "relaxed_in": "r²SCAN+rVV10", "starting_structure": "a calculated one from the Alexandria database"}, "values": {"net_doping_per_cm3": [1e+18, 1e+19, 1e+20, 1e+21], "seebeck_coefficient_microvolt_per_K": {"300 K": [-135, -44, null, null], "600 K": [-220, -86, null, null], "900 K": [-231, -126, null, null]}, "seebeck_coefficient_with_scattering_by_density_of_states_microvolt_per_K": {"300 K": [-82, -11, null, null], "600 K": [-152, -29, null, null], "900 K": [-181, -53, null, null]}, "seebeck_coefficient_by_axis_microvolt_per_K": {"best conducting": {"300 K": [-134, -43, null, null], "600 K": [-220, -86, null, null], "900 K": [-230, -125, null, null]}, "second": {"300 K": [-135, -44, null, null], "600 K": [-221, -87, null, null], "900 K": [-234, -126, null, null]}, "third": {"300 K": [-135, -44, null, null], "600 K": [-220, -86, null, null], "900 K": [-230, -126, null, null]}}, "conductivity_over_relaxation_time_1e18_per_ohm_m_s": {"300 K": [0.45, 3.1, null, null], "600 K": [0.4, 2.9, null, null], "900 K": [0.47, 2.8, null, null]}, "conductivity_over_relaxation_time_by_axis_1e18_per_ohm_m_s": {"best conducting": {"300 K": [0.47, 3.1, null, null], "600 K": [0.41, 3.0, null, null], "900 K": [0.48, 2.8, null, null]}, "second": {"300 K": [0.45, 3.1, null, null], "600 K": [0.4, 3.0, null, null], "900 K": [0.47, 2.8, null, null]}, "third": {"300 K": [0.44, 3.0, null, null], "600 K": [0.38, 2.9, null, null], "900 K": [0.45, 2.7, null, null]}}, "undoped_seebeck_coefficient_microvolt_per_K": {"300 K": -662, "600 K": -323, "900 K": -213}, "undoped_seebeck_coefficient_with_scattering_by_density_of_states_microvolt_per_K": {"300 K": -764, "600 K": -362, "900 K": -231}, "undoped_seebeck_coefficient_by_axis_microvolt_per_K": {"best conducting": {"300 K": -648, "600 K": -319, "900 K": -210}, "second": {"300 K": -672, "600 K": -328, "900 K": -218}, "third": {"300 K": -668, "600 K": -322, "900 K": -210}}, "undoped_conductivity_over_relaxation_time_1e18_per_ohm_m_s": {"300 K": 0.00012, "600 K": 0.034, "900 K": 0.27}, "undoped_conductivity_over_relaxation_time_by_axis_1e18_per_ohm_m_s": {"best conducting": {"300 K": 0.00012, "600 K": 0.035, "900 K": 0.28}, "second": {"300 K": 0.00012, "600 K": 0.033, "900 K": 0.27}, "third": {"300 K": 0.00011, "600 K": 0.033, "900 K": 0.26}}, "undoped_carriers_of_each_sign_per_cm3": {"300 K": 210000000000000.0, "600 K": 7.3e+16, "900 K": 7.1e+17}, "fermi_level_above_the_conduction_band_bottom_eV": {"300 K": [0.06, 0.25, null, null], "600 K": [0.02, 0.23, null, null], "900 K": [-0.02, 0.2, null, null]}, "conductivity_mass_in_electron_masses": {"300 K": [0.062, 0.091, null, null], "600 K": [0.072, 0.096, null, null], "900 K": [0.083, 0.1, null, null]}, "seebeck_mass_in_electron_masses": {"300 K": [0.052, 0.068, null, null], "600 K": [0.058, 0.07, null, null], "900 K": [0.064, 0.074, null, null]}, "highest_power_factor_over_relaxation_time_1e10_W_per_m_K2_s": {"300 K": 0.82, "600 K": 2.3, "900 K": 4.4}, "doping_at_that_power_factor_per_cm3": {"300 K": 1e+18, "600 K": 4e+18, "900 K": 1e+19}, "seebeck_coefficient_at_that_power_factor_microvolt_per_K": {"300 K": -132, "600 K": -128, "900 K": -120}, "gap_of_these_bands_eV": 0.47}, "ground_state": {"method": "r²SCAN+rVV10", "program": "dft", "energy_above_hull_meV_per_atom": 23, "magnetic_order": "none"}, "notes_on_the_results": {"notes": ["The bands are r²SCAN's, corrected by a fit to HSE06's own levels at 62 k-points. Near the edges the fit misses a point that is left out of it by about 20 meV, on average.", "The bands have a gap of 0.47 eV, against next to no gap or overlap in r²SCAN with spin–orbit coupling. HSE06 was made self-consistent on a thin k-mesh, which can widen a narrow gap by about 0.05 eV.", "Within 0.3 eV of their bottom, the conduction bands have minima at Γ (one valley).", "If the real crystal has a gap, even HSE06 may leave it too narrow or closed, since the structure was relaxed without one, which can move the bonds that set it.", "The undoped crystal's own electrons and holes change the coefficient by 10 μV/K or more up to 10¹⁸ per cm³ at 900 K, and the second set's often at heavier doping and lower temperature too. Those values hang on the gap, and on giving electrons and holes the same relaxation time.", "A null Seebeck coefficient at one doping is where the Fermi level would lie over 0.5 eV beyond the gap, which wasn't calculated.", "The remaining notes are on the crystal's structure and ground state.", "The ground state's bands, in r²SCAN+rVV10, touch or overlap only slightly, and that functional can close a real gap."]}, "run_times": {"this_property": ["r²SCAN single point (12 atoms, 36 k-points): 20 s on 4 vCPUs (AMD EPYC).", "r²SCAN single point (12 atoms, 288 k-points): 24 s on 16 vCPUs (AMD EPYC).", "r²SCAN single point with band energies, 2 runs (12 atoms, 160 k-points): 17 s (bands at 5 k-points) and 43 s (bands at 241 k-points) on 16 vCPUs (AMD EPYC).", "r²SCAN+SOC single point with band energies, 10 runs (12 atoms, 192 k-points): from 55 s (bands at 5 k-points) to 3.0 min (bands at 64 k-points) on 16 vCPUs (AMD EPYC), summing to 16 min.", "Gaussian-process model of a hybrid's correction to the bands, 5 runs: 2 s each on 4 vCPUs (AMD EPYC), summing to 10 s.", "HSE06+SOC single point with band energies, 9 runs (12 atoms, 18 k-points, bands at 6 k-points, light settings): 1.7 to 2.4 min each on 32 vCPUs (AMD EPYC), summing to 18 min.", "BoltzTraP2, band interpolation and Boltzmann transport (12 atoms, 12 bands, 297 irreducible k-points): 15 s on 4 vCPUs (AMD EPYC).", "BoltzTraP2, band interpolation and search for valleys (12 atoms, 12 bands, 297 irreducible k-points): 12 s on 4 vCPUs (AMD EPYC).", "Together these used 14 vCPU-hours."]}}